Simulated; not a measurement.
{"formula": "In7AlP8", "space_group": "F-43m", "property": "point defect", "of": {"defect": "Si on Al's site"}, "method": {"name": "r²SCAN+rVV10 supercell at one k-point, searched from several starting structures in PBEsol, corrected for its size, and set against HSE06's band edges", "program": "VASP 6.6.1, with our DFT code for the band edges and the permittivity, and pydefect 0.10.1 for the correction", "known_error": "Twenty donors' levels were 0.15 eV from measured ones on average, but the seven deeper than 0.1 eV were 0.4 off and the worst 1.4; formation energies were 0.5 eV off for Schottky and Frenkel pairs, nearly all in halides, and a like calculation of neutral oxygen vacancies was 0.8 eV off."}, "notes": ["Charges from +1 to −1 were calculated, in a supercell of 64 atoms whose images lie 11.7 Å apart. There, at one mean-value k-point, away from Γ, VASP relaxed seven defect structures with PBEsol, and then, with r²SCAN+rVV10, the best at each charge that the defect held. A relaxation stops, often at its first step in the second functional, once it is predicted to gain under 4 meV more in the first or 8 meV in the second, and that gain is counted. One that runs out of steps may have up to 50 meV left. The size correction (after Kumagai and Oba) uses a static permittivity of 12.0.", "A DX centre isn't ruled out, since the search has missed that deep state of charge −1 in other such donors. Only the nearest neighbours are listed, so longer bonds may be left out.", "The remaining notes are on the crystal's structure and ground state.", "The gap in r²SCAN+rVV10 is typically 20 to 30% too narrow, by our tests."], "caution": "Some of these results are doubtful; see the notes after them.", "structure": {"cell": {"a": 11.663}, "sites": [["In", "4a", 0, 0, 0], ["In", "24g", 0.0006, 0.25, 0.25], ["Al", "4b", 0.5, 0.5, 0.5], ["P", "16e", 0.3806, 0.3806, 0.3806], ["P", "16e", 0.875, 0.875, 0.875]], "relaxed_in": "r²SCAN+rVV10", "starting_structure": "an ordered model of a disordered alloy, made by putting other elements into a structure from the Materials Project or the Crystallography Open Database and relaxing it with the learned potential PET-OMat"}, "values": {"host_band_gap_eV": 1.7, "stable_charges": [1, 0], "transition_levels": [{"charges": "+1/0", "above_valence_band_eV": 1.69, "below_conduction_band_eV": 0.01, "kind": "shallow donor"}], "formation_energy_with_fermi_level_at_valence_band_top_eV": {"+1": -0.6, "0": 1.08}, "formation_energy_with_fermi_level_in_mid_gap_eV": 0.25, "growth_for_these_energies": {"favours_the_defect": "most", "chemical_potentials_from_elements_at_0_K_eV": {"Si": 0.0, "Al": -1.12}, "in_equilibrium_with": ["the phases into which the crystal would decompose, in its place", "solid InP from the Materials Project", "solid SiP from the Materials Project"]}}, "ground_state": {"method": "r²SCAN+rVV10", "program": "our DFT code", "energy_above_hull_meV_per_atom": 9, "magnetic_order": "none"}, "notes_on_the_results": {"notes": ["Aligned by the mean electrostatic potential, HSE06's valence-band top lies 0.24 eV below r²SCAN+rVV10's, and its conduction-band bottom 0.11 eV above r²SCAN+rVV10's, whose gap is 1.35 eV with the supercell's settings. Unless it is said below, a deep level stays put while those edges move, so its depth changes by that edge's shift.", "The level (+1/0) is shallow: no deeper state of its electron was found by a search that began in PBEsol, and a hydrogen-like model with a calculated band mass of 0.12 free-electron masses binds it by roughly 0.012 eV.", "At a charge of +1, it has 4 P at 2.32 Å, where Al had 4 P at 2.41 Å.", "These energies put the crystal 9 meV per atom above its competing phases of other formulas, which is within the functional's error, so it is taken as level with them, which narrows the chemical potentials' range or fixes them.", "With the Fermi level at the valence-band top, the formation energy is 3.38 eV at a charge of −1. By these runs that charge is never stable, and in a larger cell the defect may not keep it.", "With the Fermi level less than 0.60 eV above the valence-band top its energy is below zero, so it would form until it had pushed the Fermi level back."]}, "run_times": {"this_property": ["Our DFT code, r²SCAN single point, 2 runs (16 atoms): 6 s (3×3×3 k-mesh) and 10 s (5×5×5 k-mesh) on 4 vCPUs (AMD EPYC).", "Our DFT code, r²SCAN single point with band energies, 3 runs (16 atoms): from 11 s (3×3×3 k-mesh, bands at 2 k-points) to 17 s (4×4×4 k-mesh, bands at 4 k-points) on 4 vCPUs (AMD EPYC), summing to 42 s.", "Our DFT code, HSE06 single point (16 atoms, 4×4×4 k-mesh): 47 s on 16 vCPUs (AMD EPYC).", "Our DFT code, r²SCAN DFPT Γ-point phonons, permittivity and Born charges with their ground state (16 atoms, 4×4×4 k-mesh, 4×4×4 k-mesh for the density and further k-points of its own for the field's response): 74 s on 16 vCPUs (AMD EPYC).", "pydefect, finite-size charge corrections, 7 runs: 2 to 3 s each on 4 vCPUs, summing to 17 s.", "Its runs, timed or not, include those on the perfect crystal, and any on an element, but not those behind its hull of competing phases."]}}